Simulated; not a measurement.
{"formula": "BiZnCl5", "space_group": "C2/c", "property": "Bader charges", "method": {"name": "r²SCAN+rVV10, with Bader's analysis of the density", "program": "our DFT code", "known_error": "In our tests on over 100 crystals, our DFT code's and VASP's mean charges of an element differed by 0.01 e in the median, and by about 0.3 e at most, in perchlorates, where our DFT code's match a calculation with all the electrons."}, "notes": ["A Bader charge is not an oxidation state: in a salt it's usually smaller, and in an alloy it also counts how the atoms share the space.", "Our own script averages the atoms' charges, and gives any maximum of the density on a bond between two like atoms of a non-metal or metalloid to those atoms.", "The values leave out spin–orbit coupling.", "The remaining notes are on the crystal's structure and ground state.", "Without spin–orbit coupling, the gap in r²SCAN+rVV10 of a compound of Pb, Bi or Po can be far wider than the real one, as it is in PbTe and Bi₂Te₃.", "With spin–orbit coupling a gap in r²SCAN+rVV10 is usually too narrow, so it needn't be nearer the real one than the gap without."], "structure": {"cell": {"a": 10.134, "b": 9.127, "c": 10.129, "beta": 118.98}, "sites": [["Bi", "4c", 0.25, 0.25, 0], ["Zn", "4e", 0, 0.1538, 0.25], ["Cl", "4e", 0, 0.6605, 0.25], ["Cl", "8f", 0.1178, 0.3154, 0.1695], ["Cl", "8f", 0.1654, 0.0371, 0.4628]], "relaxed_in": "r²SCAN+rVV10", "starting_structure": "a calculated one from the Alexandria database"}, "values": {"mean_charges_e": {"Bi": 1.79, "Zn": 1.2, "Cl": -0.6}, "mean_basin_volumes_Å3": {"Bi": 20.4, "Zn": 12.8, "Cl": 33.3}}, "ground_state": {"method": "r²SCAN+rVV10", "program": "our DFT code", "energy_above_hull_meV_per_atom": 59, "magnetic_order": "none"}, "notes_on_the_results": {"notes": ["The basins leave out 3% of the cell, where the density is under 0.001 electrons per bohr³."]}, "run_times": {"this_property": ["Our DFT code, r²SCAN+rVV10 single point with Bader charges (14 atoms, 120 k-points): 21 s on 16 vCPUs (Intel Xeon)."]}}